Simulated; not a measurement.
{"formula": "NH4Br", "space_group": "P4/nmm", "property": "spin–orbit splittings at the band edges", "method": {"name": "r²SCAN with spin–orbit coupling", "program": "dft", "known_error": "In our tests on 11 semiconductors with no atom heavier than tellurium, r²SCAN's split-off energies were typically 5% under the measured ones (in Carrier and Wei, arXiv:cond-mat/0403409), while its gaps are usually too narrow, and its spin splittings have had only one test against measurement (Sakano et al., arXiv:1205.3005)."}, "notes": ["The bands, and so the gap, were made self-consistent with spin–orbit coupling, with no atom moved.", "The crystal has an inversion, which with time reversal keeps every level twofold, so no band's spins are split.", "The remaining notes are on the crystal's structure and ground state.", "In a crystal of molecules, the gap in r²SCAN+rVV10 was typically 35 to 45% narrower than by G₀W₀ in our tests."], "structure": {"origin_choice": 2, "cell": {"a": 5.664, "c": 4.016}, "sites": [["N", "2a", 0.75, 0.25, 0], ["H", "8i", 0.25, 0.601, 0.1482], ["Br", "2c", 0.25, 0.25, 0.4785]], "relaxed_in": "r²SCAN+rVV10", "starting_structure": "a calculated one from the Materials Project"}, "values": {"r²SCAN_gap_without_the_coupling_eV": 4.95, "r²SCAN_gap_with_the_coupling_eV": 4.85, "valence_top_at": "Γ", "conduction_bottom_at": "Γ", "valence_spin_splitting_meV": 0, "valence_spin_splitting_coefficient_α_eV_Å": 0, "conduction_spin_splitting_meV": 0, "conduction_spin_splitting_coefficient_α_eV_Å": 0}, "ground_state": {"method": "r²SCAN+rVV10", "program": "dft", "energy_above_hull_meV_per_atom": 0, "magnetic_order": "none"}, "notes_on_the_results": {"notes": ["Without the coupling, neither edge is a threefold level that lies clear of the other bands, so no split-off energy is given."]}, "run_times": {"this_property": ["r²SCAN single point, 2 runs (12 atoms): 4 s (72 k-points) and 6 s (300 k-points) on 4 vCPUs (Intel Xeon).", "r²SCAN single point with band energies, 2 runs (12 atoms, 72 k-points): 5 s (bands at 6 k-points) and 6 s (bands at 54 k-points) on 4 vCPUs (Intel Xeon).", "r²SCAN+SOC single point with band energies (12 atoms, 72 k-points, with a search for the band edges over many further k-points): 6 s on 16 vCPUs (Intel Xeon).", "Together these used 3.0 vCPU-minutes."]}}